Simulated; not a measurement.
{"formula": "TaPd6Cu5", "space_group": "Cmmm", "property": "orbital make-up of the electronic states", "method": {"name": "r²SCAN, with Löwdin's projections of the states", "program": "our DFT code", "known_error": "In our tests on 61 crystals, our DFT code and VASP agreed within 0.05 eV on a centre and 1 point on a share nine times in ten, but another choice of orbitals often changes a share by 10 to 60% of itself, and typically moves a centre by 0.1 eV, or by 0.3 for an early metal's d and 0.7 for a metal's p."}, "notes": ["Our DFT code projects the states on free atoms' orbitals, made orthogonal by Löwdin's method, and our own script averages over energy, so counts and shares are approximate.", "A shell's centre is the mean energy of the middle 80% of its filled states, over all its element's atoms, and its marks are the means around their 10% and 90% points. Its count includes its share of the bonds, so a formally empty shell has one too.", "Energies are from the Fermi level, and states are counted down to −12 eV, or −17 for Ta 5d. A shell may have gaps between its marks, so its centre is a mean and needn't be a level. Weight in a distant band can pull a mark far out, and the centre too.", "Densities of states are of both spins, and are converged to about 5%, except beside narrow peaks and in dips. Those at the Fermi level are averaged over about 0.1 eV, so beside a steep edge they take in its tail.", "These states are calculated without spin–orbit coupling, which would split Ta 5d."], "caution": "Some of these results are doubtful; see the notes after them.", "structure": {"cell": {"a": 3.971, "b": 11.839, "c": 7.003}, "sites": [["Ta", "2a", 0, 0, 0], ["Pd", "4l", 0, 0.5, 0.25], ["Pd", "8n", 0, 0.1666, 0.2518], ["Cu", "2d", 0, 0, 0.5], ["Cu", "4i", 0, 0.3312, 0], ["Cu", "4j", 0, 0.3352, 0.5]], "relaxed_in": "r²SCAN", "starting_structure": "a calculated one from the Alexandria database"}, "values": {"filled_shells": {"Ta 5d": {"electrons_per_atom": 3.7, "centre_eV": -3.8, "lower_mark_eV": -5.7, "upper_mark_eV": -0.9}, "Pd 4d": {"electrons_per_atom": 9.3, "centre_eV": -3.34, "lower_mark_eV": -5.2, "upper_mark_eV": -1.3}, "Cu 3d": {"electrons_per_atom": 9.8, "centre_eV": -2.47, "lower_mark_eV": -4.2, "upper_mark_eV": -1.3}}, "states_at_the_fermi_level_per_eV_per_atom": 0.29, "mean_states_per_eV_per_atom_in_ranges_from_the_fermi_level": {"−1.5 to 0 eV": 1.02, "−0.3 to 0 eV": 0.34, "0 to 0.3 eV": 0.3, "0 to 1.5 eV": 0.45}, "shares_at_the_fermi_level_percent": {"Pd 4d": 27, "Ta 5d": 17, "Cu 3d": 16, "the rest": 40}, "states_at_the_fermi_level_per_eV_per_atom_of_its_element": {"Ta 5d": 0.58, "Pd 4d": 0.16, "Cu 3d": 0.11}}, "ground_state": {"method": "r²SCAN", "program": "our DFT code", "energy_above_hull_meV_per_atom": 4, "magnetic_order": "none"}, "notes_on_the_results": {"notes": ["Within 1.5 eV of the Fermi level the density of states, per eV and atom and averaged over about 0.1 eV, is highest (2.18) at −1.35 eV. Within 1.5 eV of the Fermi level it is lowest (0.28) at +0.10 eV.", "The rest of the states lies in shells that aren't named, such as most elements' outer s, or in no orbital, as between the atoms. At the Fermi level it is so large that the named shells are a poor description. Most metals' empty p shells aren't projected on, so their neighbours' counts and shares take in part of that weight."]}, "run_times": {"this_property": ["Our DFT code, r²SCAN single point with density of states (12 atoms, 500 k-points, 3,240-point k-mesh for the density of states): 67 s on 16 vCPUs (AMD EPYC)."]}}